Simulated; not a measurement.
{"title": "CH₃* + H* → CH₄(g), at two bonded surface atoms (Al–CH₃ and N–H) on GaN(10-10)", "sort": "recombinative desorption", "process": "epitaxy on GaN from the vapour, or its doping, pretreatment or contamination", "equation": "CH₃* + H* → CH₄(g)", "surface": "GaN(10-10): the unreconstructed m-plane. It is clean but for the reacting site. The site is two bonded surface atoms (Al and N), of which the first bears CH₃ and the second H. In the equation, * marks a group on the surface.", "series": [{"series": "recombinative desorption, as the site's atoms change (reaction: CH₃* + H* → CH₄(g); crystal: GaN; face: (10-10); cover of the other sites: none; site: two bonded surface atoms)", "what_changes": "the site's atoms", "here": "at two bonded surface atoms (Al–CH₃ and N–H)"}, {"series": "recombinative desorption, as the reaction changes (crystal: GaN; face: (10-10); cover of the other sites: none; site: two bonded surface atoms; site's atoms: Al and N)", "what_changes": "the reaction", "here": "CH₃* + H* → CH₄(g), at two bonded surface atoms (Al–CH₃ and N–H)"}], "method": {"slab": "The slab has 6 atomic layers, and was built at the bulk's r²SCAN+rVV10 lattice constants. Its lowest two layers are held, as is the underside's ending of H. The top's reconstruction and cover were chosen, and weren't tested against others. For this record DFT relaxed all but the 48 held atoms of the slab's 117 (AlGa₄₇CH₂₀N₄₈), in a periodic cell of 12.71 by 10.35 Å at 90° (1.32 nm²) that is 22.5 Å high.", "dft": "Plane-wave PAW DFT in our DFT code, with a cutoff of 510 eV (around which the plane waves fade out), a 2×2 mesh of k-points shifted from Γ by 0.5 and 0.5 of a step, Gaussian smearing of 0.02 eV and a dipole correction. Each gas is one molecule in a box, at the same cutoff. Structures were converged on r²SCAN+rVV10's own forces, to 0.03 eV/Å unless a doubt says otherwise, by our optimiser, in which a learned potential only chooses the next point. Each energy is then a single point with a search for lower electronic states, magnetic ones included. The values in HSE06-D3(BJ), rev-vdW-DF2, RPBE and ωB97M-V are such single points on r²SCAN+rVV10's structures, and not those methods' own minima or saddles. RPBE has no dispersion term, so can put a state that dispersion binds, as it does a large adsorbed molecule, far too high.", "search": "Paths were searched with the potential PET-MAD (PET-MAD-S 1.6, learned from r²SCAN without spin), with D3(BJ) added. From 1 choice of reacting atoms it relaxed 96 poses with the bonds half made, tried to climb from 2 of them to saddles, and drove the bonds from 10 other starts, and found 12 paths, repeats included. One of the lowest paths was then tried in DFT. Each saddle has a negative curvature in DFT, and was followed down on both sides. A lower path, or another reaction altogether, may exist.", "zero_point_terms": "They are harmonic, from the vibrations of 11 atoms at and around the reacting bonds, with all the others held. Each is for r²SCAN+rVV10's own states, and needn't suit a method whose value is between others.", "warnings": "The optimiser's points go through the program's interface for dynamics, which can warn of a trajectory's energy whenever the search jumps to an unrelated structure. A real change of electronic state at a given structure shows against its single point, and is then listed as a doubt."}, "known_errors": ["This sort of step missed our check against measurements. Against 6 measured barriers to the desorption of H₂ from Si, Ge and diamond, and of HCl and HBr from Ge, with zero-point terms added and the lowest of our mechanisms for each, r²SCAN+rVV10 was off by 0.33 eV on average (15% of their mean size), and too high in 4. On the same structures the error was 0.34 eV (15%) in HSE06-D3(BJ), 0.43 eV (19%) in rev-vdW-DF2, 0.49 eV (21%) in RPBE. Of 8 differences over 0.3 eV between those cases, r²SCAN+rVV10 had the right sign in 8, and was off by 0.63 eV (39%) on average. Most of the references rest on desorption peaks with an assumed prefactor, and are uncertain by about 15%. The largest misses, on diamond, are each for one mechanism. ", "In 94 random steps of this kind, a second search with two to four times the tries found a path more than 0.1 eV lower, or one with no barrier, in 6, where barriers averaged 1.0 eV. Six slower ones hadn't ended, and neither search can find a mechanism that wasn't among its routes.", "On our structures, mostly of non-metals, VASP's single points repeated 133 of r²SCAN+rVV10's barriers to 0.008 eV on average (1% of their mean size), and 159 reaction energies to 0.012 eV (1%). A finer k-mesh moved such values by under 0.01 eV on average (under 1%), and by 0.17 eV at most.", "Energies are electronic ones, extrapolated to no smearing, with no zero-point, thermal or entropy terms and no spin–orbit coupling. They hold for this slab and coverage, and the slab's size wasn't varied for this case."], "reacting_bonds": {"site_and_mechanism": "the two groups join and leave", "bonds_to_form": ["C114–H113"], "bonds_to_break": ["Al2–C114", "N6–H113"]}, "outcome": "One saddle was found on the path. After that the atoms had to be dragged into the product's bonding, and fell out of it when they were let go, so the path's end is no minimum.", "values": [{"quantity": "barrier", "definition": "The energy of the saddle less that of the surface before the step.", "eV": {"r²SCAN+rVV10": 1.9, "HSE06-D3(BJ)": 1.97, "rev-vdW-DF2": 1.86, "RPBE": 1.89, "ωB97M-V": 2.12}, "agreement": "The slab's 4 methods with dispersion span 0.26 eV, or 14% of r²SCAN+rVV10's value.", "zero_point_term_to_add_eV": {"r²SCAN+rVV10": -0.12}}, {"quantity": "reaction energy", "definition": "The energy of the products apart less that of the surface before the step. It's negative where the step releases energy. The surface after is the lowest of 2 relaxed forms.", "eV": {"r²SCAN+rVV10": 1.57, "HSE06-D3(BJ)": 1.67, "rev-vdW-DF2": 1.43, "RPBE": 1.06, "ωB97M-V": 1.62}, "agreement": "The slab's 4 methods with dispersion agree on the sign, and span 0.24 eV, or 15% of r²SCAN+rVV10's value. RPBE, without dispersion, has the same sign as r²SCAN+rVV10.", "zero_point_term_to_add_eV": {"r²SCAN+rVV10": -0.06}}], "rate_constants": {"about": "log₁₀ of rates in s⁻¹ over one saddle at one site, by harmonic transition-state theory. Each takes its method's energies, and r²SCAN+rVV10's quantum vibrations of the atoms that the zero-point terms cover, with those under 50 cm⁻¹ raised to that. The spread is that of the methods with dispersion. It isn't the whole error, since tunnelling, other paths, anharmonic motion and the other atoms' entropy are left out. None is given where a barrier is too low for the theory, or from a molecule that the method binds by under 3kT. They haven't been checked against measurements, and aren't rates of growth or etching.", "tables": [{"of": "From the surface before the step over the saddle.", "rates": [{"celsius": 700, "log10_per_second": {"r²SCAN+rVV10": 3.7, "HSE06-D3(BJ)": 3.3, "rev-vdW-DF2": 3.9, "RPBE": 3.7, "ωB97M-V": 2.5}, "spread_in_decades": 1.4}, {"celsius": 900, "log10_per_second": {"r²SCAN+rVV10": 5.3, "HSE06-D3(BJ)": 5.0, "rev-vdW-DF2": 5.5, "RPBE": 5.3, "ωB97M-V": 4.3}, "spread_in_decades": 1.2}, {"celsius": 1100, "log10_per_second": {"r²SCAN+rVV10": 6.4, "HSE06-D3(BJ)": 6.2, "rev-vdW-DF2": 6.6, "RPBE": 6.4, "ωB97M-V": 5.6}, "spread_in_decades": 1.0}]}]}, "notes": ["Where two minima follow each other on the path, the saddle between them wasn't located. They can differ in conformation or in bonding."], "states": {"about": "All of these are r²SCAN+rVV10's, unless a key names another method. An atom's number is its place in the cell, and a bonded neighbour is any atom within about 1.3 times the sum of the covalent radii, which at a saddle can be a mere contact. Energies count from the surface before the step, with any arriving gas far away. An imaginary wavenumber is from DFT's curvature along a direction that the optimiser's model gave, so its size is a lower limit. Stiff vibrations are the harmonic ones above 1300 cm⁻¹, of the atoms around the reacting bonds alone. A slab's gap and edges are those of the whole thin slab at its k-points, surface states and underside included, so they aren't the material's own. Those points omit Γ, so they can overstate even the slab's gap, and serve only to compare states. Where a molecule has no bound empty level, its LUMO is a state of its box. The dipole is the whole cell's, and is positive where its positive end is on top.", "in_order": [{"state": "the surface before the step", "is": "a minimum", "energy_eV": 0.0, "lengths_Å": {"C114–H113": 2.88, "Al2–C114": 1.96, "N6–H113": 1.02}, "stiff_vibrations_per_cm": [1445, 1453, 2987, 3045, 3097, 3439], "bonded_neighbours_Å": {"Al2": "N22 1.91, N23 1.91, N6 1.93, C114 1.96", "N6": "H113 1.02, Al2 1.93, Ga26 1.94, Ga27 1.94", "H113": "N6 1.02", "C114": "H115 1.09, H117 1.10, H116 1.10, Al2 1.96"}, "bader_charges_e": {"Al2": 2.47, "N6": -1.65, "H113": 0.36, "C114": -0.74}, "gap_eV": {"r²SCAN+rVV10": 2.69, "HSE06-D3(BJ)": 3.51}, "band_edges_from_the_vacuum_eV": {"r²SCAN+rVV10": {"highest_filled": -5.9, "lowest_empty": -3.21}, "HSE06-D3(BJ)": {"highest_filled": -6.33, "lowest_empty": -2.81}}, "dipole_e_Å": 0.13}, {"state": "the path's start", "is": "a minimum", "energy_eV": 0.0, "lengths_Å": {"C114–H113": 2.87, "Al2–C114": 1.95, "N6–H113": 1.02}}, {"state": "the saddle", "is": "a saddle", "energy_eV": 1.9, "lengths_Å": {"C114–H113": 1.39, "Al2–C114": 2.12, "N6–H113": 1.44}, "angles_deg": {"Al2–C114–H113": 55, "N6–H113–C114": 155}, "imaginary_wavenumber_per_cm": 1401, "stiff_vibrations_per_cm": [1458, 1490, 1820, 2918, 3075, 3130], "bonded_neighbours_Å": {"Al2": "H113 1.74, N6 1.84, N22 1.86, N23 1.86, C114 2.12", "N6": "Al2 1.84, Ga27 1.88, Ga26 1.88", "H113": "C114 1.39, Al2 1.74", "C114": "H115 1.09, H117 1.09, H116 1.11, H113 1.39, Al2 2.12"}, "bader_charges_e": {"Al2": 2.49, "N6": -1.83, "H113": 0.32, "C114": -0.6}, "gap_eV": {"r²SCAN+rVV10": 2.69, "HSE06-D3(BJ)": 3.52}, "dipole_e_Å": 0.31}, {"state": "intermediate 1", "is": "a minimum", "energy_eV": 1.19, "lengths_Å": {"C114–H113": 1.1, "Al2–C114": 2.53, "N6–H113": 2.49}}, {"state": "the path's end", "is": "no minimum, but the point to which the atoms were dragged", "energy_eV": 1.42, "lengths_Å": {"C114–H113": 1.09, "Al2–C114": 3.89, "N6–H113": 3.55}}, {"state": "the surface after the step", "is": "a minimum", "bonded_neighbours_Å": {"Al2": "N6 1.76, N22 1.84, N23 1.84", "N6": "Al2 1.76, Ga26 1.88, Ga27 1.88"}, "bader_charges_e": {"Al2": 2.43, "N6": -1.94}, "gap_eV": {"r²SCAN+rVV10": 2.67, "HSE06-D3(BJ)": 3.49}, "band_edges_from_the_vacuum_eV": {"r²SCAN+rVV10": {"highest_filled": -5.88, "lowest_empty": -3.21}, "HSE06-D3(BJ)": {"highest_filled": -6.28, "lowest_empty": -2.8}}, "dipole_e_Å": 0.17}, {"state": "the leaving gas", "is": "a molecule of CH₄", "lengths_Å": {"C114–H113": 1.09}, "bonded_neighbours_Å": {"H113": "C114 1.09", "C114": "H115 1.09, H117 1.09, H113 1.09, H116 1.09"}, "bader_charges_e": {"H113": -0.01, "C114": 0.02}, "homo_lumo_gap_eV": {"r²SCAN+rVV10": 9.74, "HSE06-D3(BJ)": 10.18}}]}, "structures": {"about": "Positions in Å of the reacting groups and the atoms that hold them, with the vacuum along +z. The slab is periodic in its plane, so two bonded atoms may be printed a cell apart. The minima and saddles are r²SCAN+rVV10's.", "the path's start": "Al2 4.77 2.53 13.98; N6 4.77 4.45 13.84; N22 3.23 1.94 13.01; N23 6.30 1.94 13.01; Ga26 3.14 5.12 13.02; Ga27 6.39 5.12 13.02; H113 4.77 4.77 14.81; C114 4.77 2.10 15.89; H115 3.88 2.51 16.39; H116 4.80 1.03 16.09; H117 5.63 2.55 16.40", "the saddle": "Al2 4.76 2.61 13.75; N6 4.77 4.45 13.84; N22 3.21 1.92 13.00; N23 6.32 1.92 13.00; Ga26 3.19 5.12 13.07; Ga27 6.35 5.12 13.07; H113 4.76 3.72 15.09; C114 4.75 2.58 15.88; H115 3.83 2.73 16.44; H116 4.80 1.49 15.69; H117 5.61 2.81 16.51", "the surface after the step": "Al2 4.77 2.69 13.61; N6 4.77 4.43 13.85; N22 3.21 1.91 13.01; N23 6.32 1.91 13.01; Ga26 3.19 5.12 13.09; Ga27 6.34 5.12 13.09"}, "run_times": ["relaxations with the learned potential PET-MAD and D3(BJ) (117 atoms): 30 s on 8 vCPUs (AMD EPYC).", "search for the step's paths with the learned potential PET-MAD and D3(BJ) (117 atoms): 1,476 s on 16 vCPUs (AMD EPYC).", "r²SCAN+rVV10 relaxation in our DFT code, with the learned potential PET-MAD choosing the steps, 3 runs (112 to 117 atoms): 134 to 189 s each on 16 vCPUs (AMD EPYC, Intel Xeon).", "r²SCAN+rVV10 single point in our DFT code, with a search for lower electronic states, 8 runs (112 to 117 atoms): 119 to 373 s each on 16 vCPUs (AMD EPYC, Intel Xeon).", "r²SCAN+rVV10 search for saddles and their ends in our DFT code, with the learned potential PET-MAD choosing the steps (117 atoms): 2,460 s on 16 vCPUs (Intel Xeon).", "r²SCAN+rVV10 relaxation of a molecule in our DFT code, with the learned potential PET-MAD choosing the steps (5 atoms): 51 s on 8 vCPUs (Intel Xeon).", "r²SCAN+rVV10 single point of a molecule in our DFT code, with a search for lower electronic states (5 atoms): 47 s on 8 vCPUs (Intel Xeon).", "rev-vdW-DF2 single point of a molecule in our DFT code, with a search for lower electronic states (5 atoms): 29 s on 8 vCPUs (Intel Xeon).", "RPBE single point of a molecule in our DFT code, with a search for lower electronic states (5 atoms): 18 s on 8 vCPUs (Intel Xeon).", "HSE06-D3(BJ) single point of a molecule in our DFT code, with a search for lower electronic states (5 atoms): 24 s on 8 vCPUs (Intel Xeon).", "ωB97M-V single point of a molecule in our DFT code, with a search for lower electronic states (5 atoms): 83 s on 8 vCPUs (Intel Xeon).", "rev-vdW-DF2 single point in our DFT code, with a search for lower electronic states (117 atoms): 166 s on 16 vCPUs (Intel Xeon).", "RPBE single point in our DFT code, with a search for lower electronic states (117 atoms): 122 s on 16 vCPUs (AMD EPYC).", "HSE06-D3(BJ) single point in our DFT code, with a search for lower electronic states (117 atoms): 23 s on one H100.", "ωB97M-V single point in our DFT code, with a search for lower electronic states (117 atoms): 56 s on one H100.", "rev-vdW-DF2 single points on 2 structures in our DFT code, with a search for lower electronic states (117 atoms): 283 s on 16 vCPUs (AMD EPYC).", "RPBE single points on 2 structures in our DFT code, with a search for lower electronic states (117 atoms): 185 s on 16 vCPUs (AMD EPYC).", "HSE06-D3(BJ) single points on 2 structures in our DFT code, with a search for lower electronic states (117 atoms): 48 s on one H100.", "ωB97M-V single points on 2 structures in our DFT code, with a search for lower electronic states (117 atoms): 115 s on one H100.", "r²SCAN+rVV10 force constants by finite differences in our DFT code, 3 runs (112 to 117 atoms): 840 to 2,038 s each on 16 vCPUs (AMD EPYC, Intel Xeon).", "r²SCAN+rVV10 force constants by finite differences in our DFT code (5 atoms): 136 s on 8 vCPUs (Intel Xeon)."]}